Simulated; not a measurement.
{"material": "amorphous SiO₂/largely crystalline HfO₂ with an oxide layer of 75% Mo and 25% Gd", "family": "dipole layers between amorphous silica and largely crystalline hafnia", "design": {"dopant": "Mo", "codopant": "Gd", "share": 25}, "added_cations_1e14_per_cm2": {"Gd": 1.81, "Mo": 5.44}, "method": "Learned potentials made this structure. NEP89 quenched the two films, and PET-MAD relaxed them, and then, with every mass set to 25 u, melted the middle of the stack at 5000 K, held it at 3200 K for 4.5 ps, cooled it to 1400 K in 9 ps and then to 100 K, and relaxed it. r²SCAN in VASP at 420 eV (PAW, Γ point, dipole correction) then relaxed it for up to 12 steps, towards 0.12 eV/Å. Atoms tagged 0 stayed where the potentials put them, and those tagged 2 moved as one body. A threshold shift is the vacuum step of a blank, which is the same stack with a layer of HfO₂, less this stack's. The learned potential is poor for open 4f shells, so it melted Y in place of Gd, and only the DFT relaxation tells the two apart. There Gd is trivalent, with its 4f electrons held in the core, so their levels are left out of the gap. Our DFT code has no PAW file of Eu, Gd or Yb with 4f in the core, so VASP calculated these cells. The undoped ones are our DFT code's.", "check_against_measurements": "This method missed its check: for six elements, differences between mean shifts were 0.32 V off, where 0.25 was allowed and predicting no change gives 0.44. That supports a large change's direction, and not its size. The other quantities are unchecked. Measured with Gd alone, in other stacks: about −0.35 V from a cap of unknown dose, though +0.11 V without the gate's silicon overlayer (Caraveo-Frescas et al., Applied Physics Letters, 2012). No measured shift was compared for Mo.", "limits": "There is no silicon channel, gate metal or fixed charge, and the layer was put at the interface by hand. The potentials have no explicit long-range electrostatics. PET-MAD's energies favour large dipoles more than r²SCAN's do, so it probably exaggerates differences between layers. The slab's free faces can set its gap. The melt's height is fixed by an assumed volume for each oxide, which the added thickness mostly repeats.", "note": "This is one small glass. Its step scatters from glass to glass by 0.6 to 1.2 V, depending on the layer, so only the mean of many is a prediction. A state's shares are of its weight inside VASP's PAW spheres, and another division would give other shares.", "zero_of_the_shifts": "The blank only adds HfO₂ to HfO₂, which should shift nothing, yet its vacuum step lies 0.26 ± 0.05 V from that of the stack with no layer, for an unknown cause. So the zero of these shifts is unsure by about that much, and those from the blank were mostly more negative than the measured ones.", "threshold_shift_of_all_cells_V": {"mean": -0.372, "standard_error": 0.076, "cells": 127, "mean_from_the_stack_with_no_layer": -0.111}, "r2SCAN": {"vacuum_step_hafnia_less_silica_eV": -1.546, "slab_gap_eV": 2.32, "highest_filled_state_shares": {"O": 0.99, "Si": 0.0, "Hf": 0.0, "Mo": 0.01, "Gd": 0.0}, "lowest_empty_state_shares": {"O": 0.23, "Si": 0.0, "Hf": 0.06, "Mo": 0.71, "Gd": 0.0}, "threshold_shift_V": 0.53, "largest_force_left_eV_per_angstrom": 0.502, "dopants": {"Gd": {"effective_coordination_number": 5.41, "oxygen_bond_angstrom": 2.305, "share_of_its_oxygens_on_Si": 0.33, "share_of_its_oxygens_on_Hf": 0.17}, "Mo": {"effective_coordination_number": 4.21, "oxygen_bond_angstrom": 1.792, "share_of_its_oxygens_on_Si": 0.0, "share_of_its_oxygens_on_Hf": 0.5}}, "Si_O_Si_bridges": 47, "oxygens_on_one_Si": 2, "O_O_bonds": 0}, "structure_from_the_learned_potentials": {"cell_angstrom": [10.5, 10.5, 31.0], "elements": "O Si O O O Si Si Si Si O O Si O O O O Si O O O O O O Si O Si O O O O O Si O O O O Si O O Si O O Si O Si Si O O O Si Si Si Si O Si Si O Si O O O Si Si O O O O O O O O O O Hf O O O Hf Hf Hf O O O Hf O O O O Hf Hf Hf Hf O Hf Hf O O O O O Hf Hf O O O Hf Hf Hf O O O O O O O Hf O O O O O O O Hf O O Hf Hf Hf O O Hf O O O O Hf O O O O O O Hf O O O O O O O O O O Mo O Mo O Gd O Mo O O O O Mo O Gd Mo O O Mo O", "tags": "10011101111111000001100011010111011110101011100001010001110100000111000122221112212121111111212211222121222122221112111221121212211122112211221211111111111111111111111111111", "positions_angstrom": [[3.382, 1.456, 12.354], [4.524, 10.298, 6.099], [1.972, 4.996, 6.645], [3.419, 10.485, 10.186], [2.176, 4.988, 11.043], [4.112, 2.904, 12.408], [3.104, 3.962, 7.216], [8.868, 7.688, 11.85], [6.096, 9.103, 11.092], [1.022, 8.506, 10.404], [7.711, 4.234, 13.531], [0.788, 9.395, 11.743], [0.986, 0.48, 11.258], [6.352, 0.185, 11.341], [4.598, 0.019, 7.737], [3.506, 0.895, 5.436], [0.924, 6.164, 7.111], [7.426, 4.479, 6.492], [9.435, 8.549, 8.809], [0.837, 5.38, 13.306], [7.505, 8.333, 11.306], [1.912, 10.171, 7.041], [0.801, 6.593, 8.68], [9.848, 1.529, 6.444], [9.929, 8.787, 12.429], [7.238, 5.42, 12.537], [3.828, 8.836, 5.875], [7.97, 1.807, 12.453], [4.62, 3.964, 6.548], [3.136, 3.913, 13.22], [5.006, 8.38, 12.057], [10.48, 7.591, 9.598], [3.237, 8.404, 8.394], [5.566, 2.756, 13.084], [5.803, 6.025, 12.866], [3.22, 6.531, 12.912], [2.619, 0.299, 11.571], [7.57, 10.186, 7.693], [7.315, 4.951, 11.004], [2.565, 8.672, 6.92], [7.319, 2.444, 10.067], [9.697, 3.078, 6.85], [7.116, 2.653, 13.577], [5.435, 3.258, 18.174], [4.587, 6.81, 12.105], [2.15, 1.126, 6.319], [9.974, 0.565, 7.757], [9.91, 5.659, 6.727], [6.497, 2.114, 7.08], [3.581, 4.801, 10.238], [7.138, 0.727, 6.509], [7.627, 1.156, 10.995], [8.919, 4.444, 7.198], [8.658, 4.427, 8.817], [4.135, 9.626, 9.022], [7.353, 4.012, 9.695], [5.502, 8.961, 9.602], [2.262, 5.204, 12.672], [6.092, 4.233, 8.695], [2.269, 9.442, 12.48], [2.488, 2.455, 7.215], [8.942, 10.105, 8.575], [6.124, 3.7, 7.151], [1.508, 7.546, 6.437], [8.492, 1.073, 5.664], [4.456, 6.141, 10.609], [8.658, 0.243, 10.086], [9.572, 6.818, 10.688], [3.309, 4.565, 8.681], [6.03, 0.002, 5.563], [0.724, 1.404, 5.587], [4.315, 3.492, 10.898], [3.623, 2.72, 23.746], [5.374, 3.836, 24.027], [0.127, 5.246, 23.545], [5.367, 5.207, 25.496], [1.905, 4.205, 21.852], [7.136, 0.153, 21.423], [7.172, 5.523, 21.477], [7.126, 1.253, 25.137], [7.124, 10.496, 23.555], [8.967, 4.063, 21.933], [1.872, 10.457, 25.509], [5.603, 2.79, 20.192], [7.121, 7.97, 23.738], [5.264, 9.361, 21.735], [1.905, 9.365, 21.896], [9.896, 6.3, 19.333], [0.064, 5.425, 21.43], [3.679, 0.392, 21.488], [1.779, 2.735, 20.202], [5.569, 7.874, 20.127], [3.612, 5.247, 23.545], [8.896, 2.754, 20.284], [8.877, 3.835, 24.03], [8.87, 5.21, 25.497], [8.892, 9.324, 21.854], [5.185, 4.089, 21.775], [8.879, 10.457, 25.507], [5.374, 10.458, 25.51], [5.371, 9.088, 24.037], [3.719, 5.5, 21.286], [3.62, 10.496, 23.553], [3.1, 9.783, 19.773], [0.126, 2.72, 23.748], [3.617, 6.498, 25.131], [1.874, 3.837, 24.034], [0.084, 0.204, 21.467], [0.125, 10.498, 23.549], [0.12, 7.972, 23.741], [5.377, 2.4, 25.556], [1.866, 7.65, 25.56], [0.089, 4.019, 19.938], [5.472, 6.626, 21.813], [0.193, 9.146, 20.016], [3.625, 1.251, 25.137], [2.896, 4.448, 19.538], [8.822, 1.328, 21.74], [5.527, 1.366, 21.703], [1.876, 2.4, 25.564], [5.372, 7.648, 25.559], [1.71, 1.31, 15.436], [3.551, 7.447, 20.43], [7.119, 6.5, 25.126], [7.256, 6.794, 19.905], [7.116, 5.246, 23.541], [4.114, 4.791, 18.023], [8.872, 9.088, 24.033], [0.126, 1.249, 25.137], [0.069, 1.522, 19.932], [2.032, 2.101, 18.171], [8.833, 8.049, 20.112], [7.128, 2.721, 23.743], [8.867, 7.65, 25.558], [0.799, 4.741, 17.31], [6.924, 10.331, 16.871], [1.87, 9.088, 24.034], [3.619, 7.971, 23.747], [7.201, 1.528, 19.686], [3.707, 1.972, 20.157], [1.87, 5.208, 25.507], [8.875, 2.401, 25.564], [1.831, 1.369, 21.737], [0.12, 6.502, 25.13], [0.714, 6.986, 15.646], [7.246, 2.221, 15.086], [8.421, 6.54, 12.948], [8.817, 5.621, 16.741], [4.308, 0.936, 16.843], [3.453, 6.261, 16.73], [2.716, 8.892, 15.914], [5.612, 8.065, 18.042], [8.952, 6.645, 21.702], [9.887, 0.588, 13.995], [7.098, 8.597, 17.134], [3.497, 3.568, 16.302], [2.943, 1.939, 16.672], [7.197, 7.802, 15.627], [9.768, 5.466, 14.655], [8.838, 3.346, 18.191], [10.331, 1.582, 15.281], [8.642, 8.315, 18.016], [1.704, 7.81, 18.372], [7.241, 4.029, 20.179], [10.069, 3.304, 14.924], [9.774, 4.959, 18.054], [7.15, 9.283, 19.97], [7.203, 1.941, 17.182], [1.966, 8.412, 20.145], [4.977, 5.764, 19.482], [9.424, 1.141, 16.705], [2.122, 7.471, 16.581], [1.43, 6.88, 21.155]]}, "structure_after_r2SCAN": {"cell_angstrom": [10.5, 10.5, 31.0], "elements": "O Si O O O Si Si Si Si O O Si O O O O Si O O O O O O Si O Si O O O O O Si O O O O Si O O Si O O Si O Si Si O O O Si Si Si Si O Si Si O Si O O O Si Si O O O O O O O O O O Hf O O O Hf Hf Hf O O O Hf O O O O Hf Hf Hf Hf O Hf Hf O O O O O Hf Hf O O O Hf Hf Hf O O O O O O O Hf O O O O O O O Hf O O Hf Hf Hf O O Hf O O O O Hf O O O O O O Hf O O O O O O O O O O Mo O Mo O Gd O Mo O O O O Mo O Gd Mo O O Mo O", "tags": "10011101111111000001100011010111011110101011100001010001110100000111000122221112212121111111212211222121222122221112111221121212211122112211221211111111111111111111111111111", "positions_angstrom": [[3.286, 1.459, 12.328], [4.524, 10.298, 6.099], [1.972, 4.996, 6.645], [3.44, 10.497, 10.178], [2.184, 4.933, 11.037], [4.086, 2.866, 12.432], [3.104, 3.962, 7.216], [8.843, 7.56, 11.844], [6.092, 9.037, 11.104], [0.995, 8.428, 10.452], [7.652, 4.088, 13.624], [0.723, 9.384, 11.744], [0.964, 0.414, 11.088], [6.351, 0.121, 11.353], [4.598, 0.019, 7.737], [3.506, 0.895, 5.436], [0.924, 6.164, 7.111], [7.426, 4.479, 6.492], [9.435, 8.549, 8.809], [0.784, 5.36, 13.244], [7.483, 8.244, 11.327], [1.912, 10.171, 7.041], [0.801, 6.593, 8.68], [9.848, 1.529, 6.444], [9.897, 8.668, 12.421], [7.232, 5.289, 12.593], [3.828, 8.836, 5.875], [7.954, 1.74, 12.452], [4.62, 3.964, 6.548], [3.112, 3.884, 13.252], [5.015, 8.312, 12.09], [10.454, 7.562, 9.602], [3.237, 8.404, 8.394], [5.517, 2.624, 13.156], [5.798, 5.928, 12.904], [3.215, 6.473, 12.93], [2.564, 0.288, 11.515], [7.57, 10.186, 7.693], [7.303, 4.81, 11.062], [2.565, 8.672, 6.92], [7.312, 2.388, 10.037], [9.697, 3.078, 6.85], [7.081, 2.493, 13.624], [6.038, 2.099, 18.283], [4.594, 6.743, 12.137], [2.15, 1.126, 6.319], [9.974, 0.565, 7.757], [9.91, 5.659, 6.727], [6.497, 2.114, 7.08], [3.594, 4.772, 10.24], [7.138, 0.727, 6.509], [7.608, 1.108, 10.983], [8.919, 4.444, 7.198], [8.658, 4.427, 8.817], [4.135, 9.626, 9.022], [7.357, 3.966, 9.69], [5.483, 8.931, 9.615], [2.232, 5.167, 12.662], [6.092, 4.233, 8.695], [2.205, 9.478, 12.484], [2.488, 2.455, 7.215], [8.942, 10.105, 8.575], [6.124, 3.7, 7.151], [1.508, 7.546, 6.437], [8.492, 1.073, 5.664], [4.467, 6.107, 10.628], [8.655, 0.204, 10.096], [9.518, 6.742, 10.633], [3.309, 4.565, 8.681], [6.03, 0.002, 5.563], [0.724, 1.404, 5.587], [4.337, 3.478, 10.936], [4.307, 1.477, 23.797], [6.058, 2.593, 24.078], [0.811, 4.004, 23.596], [6.051, 3.964, 25.547], [2.563, 2.908, 21.925], [7.808, -1.066, 21.488], [7.89, 4.288, 21.546], [7.81, 0.01, 25.188], [7.808, 9.254, 23.606], [9.663, 2.815, 21.982], [2.556, 9.214, 25.56], [6.266, 1.553, 20.273], [7.805, 6.728, 23.789], [5.96, 8.134, 21.792], [2.599, 8.106, 21.995], [10.635, 5.082, 19.488], [0.772, 4.169, 21.49], [4.383, -0.844, 21.554], [2.475, 1.484, 20.255], [6.3, 6.627, 20.168], [4.296, 4.004, 23.597], [9.56, 1.505, 20.332], [9.561, 2.592, 24.081], [9.554, 3.967, 25.548], [9.559, 8.095, 21.945], [5.832, 2.87, 21.815], [9.563, 9.215, 25.558], [6.058, 9.215, 25.561], [6.055, 7.845, 24.088], [4.371, 4.308, 21.373], [4.304, 9.253, 23.604], [3.808, 8.547, 19.865], [0.81, 1.477, 23.799], [4.301, 5.255, 25.182], [2.558, 2.595, 24.085], [0.759, -1.024, 21.529], [0.809, 9.255, 23.6], [0.804, 6.729, 23.792], [6.061, 1.157, 25.608], [2.55, 6.408, 25.612], [0.773, 2.768, 19.993], [6.198, 5.381, 21.833], [0.882, 7.876, 20.191], [4.309, 0.008, 25.188], [3.616, 3.239, 19.678], [9.508, 0.084, 21.787], [6.198, 0.141, 21.792], [2.56, 1.157, 25.615], [6.056, 6.405, 25.61], [2.104, 0.784, 15.269], [4.301, 6.266, 20.579], [7.803, 5.258, 25.177], [7.988, 5.549, 19.975], [7.8, 4.003, 23.592], [4.729, 3.643, 18.103], [9.556, 7.845, 24.084], [0.81, 0.006, 25.188], [0.753, 0.282, 19.988], [2.729, 0.994, 18.169], [9.546, 6.816, 20.256], [7.812, 1.478, 23.794], [9.551, 6.407, 25.609], [1.481, 3.518, 17.41], [7.699, 9.309, 16.943], [2.554, 7.845, 24.085], [4.303, 6.728, 23.798], [7.852, 0.311, 19.794], [4.387, 0.714, 20.216], [2.554, 3.965, 25.558], [9.559, 1.158, 25.615], [2.517, 0.095, 21.765], [0.804, 5.259, 25.182], [1.238, 5.937, 15.905], [7.286, 1.905, 15.084], [8.428, 6.388, 12.927], [9.451, 4.535, 16.97], [4.745, -0.139, 16.444], [4.063, 5.141, 16.839], [3.298, 7.812, 16.118], [6.501, 6.932, 18.036], [9.666, 5.406, 21.808], [10.417, 0.503, 13.41], [7.958, 7.58, 17.22], [4.174, 2.56, 16.326], [3.453, 0.973, 16.549], [8.25, 6.792, 15.677], [9.8, 5.19, 14.751], [9.486, 2.152, 18.271], [10.804, 1.242, 14.894], [9.438, 7.274, 18.159], [2.373, 6.603, 18.541], [7.901, 2.79, 20.267], [10.406, 2.962, 14.78], [10.463, 3.76, 18.164], [7.861, 8.039, 20.068], [7.732, 1.037, 17.033], [2.698, 7.165, 20.305], [5.63, 4.698, 19.431], [9.769, 0.516, 16.113], [2.726, 6.351, 16.736], [2.256, 5.525, 21.286]]}, "run_times": ["melt and quench of 2 cells with the learned potential PET-MAD, 64 runs (173 atoms): 2,677 to 6,083 s each on 4 vCPUs (AMD EPYC, Intel Xeon).", "r²SCAN relaxation in VASP, 128 runs (173 atoms): 1,698 to 10,120 s each on 16 vCPUs (AMD EPYC, Intel Xeon).", "HSE06 single point in VASP, 4 runs (173 atoms): 1,449 to 2,208 s each on 16 vCPUs (AMD EPYC, Intel Xeon)."]}